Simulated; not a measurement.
{"series": "Ru on Al's site in AlN, at each charge, as a scatterer of heat", "what_changes": "the charge", "about": "These values are gathered from the members' own records, and the series may have further members that aren't given here. A pair of members is compared in the methods that have both. The methods disagree on it if two put it in opposite orders, each by more than any stated margin, and it's otherwise too close to tell if one is within that margin. Signs are counted likewise. A percentage is null where the mean size is within the margin. Agreement between methods doesn't show that they're right.", "quantities": [{"quantity": "the thermal resistivity that 1e20 defects per cm³ add at 300 K, in m K/kW", "methods_and_checks": ["Each value is from VASP's force constants in that method, our T-matrix for one defect, and phono3py's Boltzmann equation, with our own sum over the three lowest branches. HSE06 and PBEsol take part of their force constants from r²SCAN, so the three aren't independent. Scattering by free carriers is left out, and for dopants that give them the measured added resistivity is typically four times r²SCAN's. For other impurities r²SCAN's is typically off by a factor of 1.6, either way. Both missed our pass mark of 1.5. Defects nearly always lower the conductivity, so the tally of signs says little here."], "members": [{"member": "a charge of +1", "r²SCAN": 5.01, "HSE06": 4.95, "PBEsol": 5.64}, {"member": "a charge of −2", "r²SCAN": 6.77, "HSE06": 6.45, "PBEsol": 7.42}], "agreement": {"all methods": {"on_each_member's_sign": {"agree": 2, "disagree": 0}, "on_each_pair's_order": {"agree": 1, "disagree": 0}}, "HSE06 against r²SCAN": {"on_each_member's_sign": {"agree": 2, "disagree": 0}, "on_each_pair's_order": {"agree": 1, "disagree": 0}, "mean_difference": -0.19, "mean_absolute_difference_as_percent_of_the_mean_size": 3.2, "mean_absolute_difference_in_changes_between_members_as_percent_of_their_mean_size": 14.8}, "PBEsol against r²SCAN": {"on_each_member's_sign": {"agree": 2, "disagree": 0}, "on_each_pair's_order": {"agree": 1, "disagree": 0}, "mean_difference": 0.64, "mean_absolute_difference_as_percent_of_the_mean_size": 10.9, "mean_absolute_difference_in_changes_between_members_as_percent_of_their_mean_size": 1.1}}}, {"quantity": "the fall in the conductivity, as a mean over directions, at 300 K with 1e20 defects per cm³, in per cent", "methods_and_checks": ["Each value is from VASP's force constants in that method, our T-matrix for one defect, and phono3py's Boltzmann equation, with our own sum over the three lowest branches. HSE06 and PBEsol take part of their force constants from r²SCAN, so the three aren't independent. Scattering by free carriers is left out, and for dopants that give them the measured added resistivity is typically four times r²SCAN's. For other impurities r²SCAN's is typically off by a factor of 1.6, either way. Both missed our pass mark of 1.5. Defects nearly always lower the conductivity, so the tally of signs says little here."], "members": [{"member": "a charge of +1", "r²SCAN": 63.0, "HSE06": 62.4, "PBEsol": 63.5}, {"member": "a charge of −2", "r²SCAN": 69.7, "HSE06": 68.3, "PBEsol": 69.6}], "agreement": {"margin": 1.0, "all methods": {"on_each_member's_sign": {"agree": 2, "disagree": 0}, "on_each_pair's_order": {"agree": 1, "disagree": 0}}, "HSE06 against r²SCAN": {"on_each_member's_sign": {"agree": 2, "disagree": 0}, "on_each_pair's_order": {"agree": 1, "disagree": 0}, "mean_difference": -1.0, "mean_absolute_difference_as_percent_of_the_mean_size": 1.5, "mean_absolute_difference_in_changes_between_members_as_percent_of_their_mean_size": 11.9}, "PBEsol against r²SCAN": {"on_each_member's_sign": {"agree": 2, "disagree": 0}, "on_each_pair's_order": {"agree": 1, "disagree": 0}, "mean_difference": 0.2, "mean_absolute_difference_as_percent_of_the_mean_size": 0.5, "mean_absolute_difference_in_changes_between_members_as_percent_of_their_mean_size": 9.0}}}, {"quantity": "the guest's mean stiffness against being moved alone, as a change in per cent from that of the atom that it replaces", "methods_and_checks": ["Each value is from VASP's force constants in that method, our T-matrix for one defect, and phono3py's Boltzmann equation, with our own sum over the three lowest branches. HSE06 and PBEsol take part of their force constants from r²SCAN, so the three aren't independent. Scattering by free carriers is left out, and for dopants that give them the measured added resistivity is typically four times r²SCAN's. For other impurities r²SCAN's is typically off by a factor of 1.6, either way. Both missed our pass mark of 1.5."], "members": [{"member": "a charge of +1", "r²SCAN": -1.0, "HSE06": 5.0, "PBEsol": 7.0}, {"member": "a charge of −2", "r²SCAN": -60.0, "HSE06": -59.0, "PBEsol": -58.0}], "agreement": {"margin": 2.0, "all methods": {"on_each_member's_sign": {"agree": 1, "disagree": 0, "too_close_to_tell": 1}, "on_each_pair's_order": {"agree": 1, "disagree": 0}}, "HSE06 against r²SCAN": {"on_each_member's_sign": {"agree": 1, "disagree": 0, "too_close_to_tell": 1}, "on_each_pair's_order": {"agree": 1, "disagree": 0}, "mean_difference": 3.5, "mean_absolute_difference_as_percent_of_the_mean_size": 11.5, "mean_absolute_difference_in_changes_between_members_as_percent_of_their_mean_size": 8.5}, "PBEsol against r²SCAN": {"on_each_member's_sign": {"agree": 1, "disagree": 0, "too_close_to_tell": 1}, "on_each_pair's_order": {"agree": 1, "disagree": 0}, "mean_difference": 5.0, "mean_absolute_difference_as_percent_of_the_mean_size": 16.4, "mean_absolute_difference_in_changes_between_members_as_percent_of_their_mean_size": 10.2}}}]}